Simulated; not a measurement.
{"formula": "Cs3Fe2Cl9", "space_group": "P-3m1", "property": "magnetocrystalline anisotropy and orbital moments", "method": {"name": "r²SCAN with spin–orbit coupling, in the projected form, by second variation", "program": "dft", "known_error": "On insulators with first-row d³ or high-spin d⁵ ions in our tests, it missed the measured anisotropy by up to 0.35 meV per magnetic atom. On eight of those in the DFT code, second variation missed by up to 0.13 meV, which was half of that crystal's measured value, and gave the wrong sign for one with a tiny anisotropy. r²SCAN has no unique form for spins that can tilt. On 60 random magnets with small cells, in the DFT code but with older PAW data and coarser k-meshes, the spin–orbit part in its multicollinear form, which we trust less, differed from the projected form's by a median of 21%, and had the other sign for 6. In the projected form, second variation came within 10% of self-consistent runs for 56 of the 58 of those that had both."}, "notes": ["The anisotropy is for 0 K, and includes the dipolar energy. We haven't tested the orbital moments against measurements.", "An element's sites are numbered as they come in the structure.", "The remaining notes are on the crystal's structure and ground state.", "A real form can lie above another if it is made at high pressure or temperature. DFT can also misrank two forms, as r²SCAN puts rutile above anatase, and hcp Co above bcc.", "In our tests on five chlorides and bromides, the gap in r²SCAN with a U was up to 1.5 eV too narrow.", "r²SCAN+U+rVV10 can choose the wrong magnetic order, or give one to a crystal that really has none."], "caution": "Some of these results are doubtful; see the notes after them.", "values": {"anisotropy_constant_MJ_per_m3": 0.045, "anisotropy_energy_meV_per_magnetic_atom": 0.054, "easy_axis": "c", "direction_is_clear_of_the_known_error": false, "orbital_moments_μB": {"spins along c": {"Fe": 0.033, "Cl2": 0.005}, "spins along a": {"Fe": 0.031, "Cl2": 0.004}}}, "structure": {"cell": {"a": 7.1, "c": 8.819}, "sites": [["Cs", "1a", 0, 0, 0], ["Cs", "2d", "1/3", "2/3", 0.3394], ["Fe", "2d", "1/3", "2/3", 0.8194], ["Cl", "3e", 0.5, 0, 0], ["Cl", "6i", 0.1747, 0.8253, 0.684]], "relaxed_in": "r²SCAN+U+rVV10 (U = 2.5 eV on Fe)", "starting_structure": "a calculated one from the Materials Project"}, "ground_state": {"method": "r²SCAN+U+rVV10", "program": "dft", "energy_above_hull_meV_per_atom": 29, "magnetic_order": "antiferromagnetic"}, "notes_on_the_results": {"notes": ["In the calculated order, spins are opposed in all of the Fe–Fe pairs at 5.19 Å and in all at 6.97 Å. The real crystal's pattern can be another.", "Spin–orbit coupling is added to the collinear state by second variation. In r²SCAN the spin moments within atomic spheres are Fe ±3.89, Cl2 ±0.16 μB. This calculation leaves out the U, so its moments and gap differ from the ground state's. Without spin–orbit coupling, and on a rough k-mesh, the gap is about 1.7 eV.", "The easy axis comes out as c. Spins at right angles to it, along a, cost 0.054 meV per magnetic atom more, so K = 0.045 MJ/m³. In our tests on insulators semilocal functionals have missed by as much as this K, so which direction is easiest is in some doubt.", "In meV per magnetic atom, the energy along a less that along c is made of +0.073 from spin–orbit coupling in second variation and −0.019 from the dipolar fields between the atoms (without a sample's shape). Half the change in each element's spin–orbit energy is Cs −0.001, Fe +0.040, Cl +0.034. That splits what two elements cause together equally between them, and would add up to the first part if second order were exact.", "Orbital moments are means over a site's atoms, projected on orthogonalised (Löwdin) atomic orbitals, in second variation, and positive where parallel to the atom's spin.", "The dipolar part is summed over the spin density of the run without spin–orbit coupling. It leaves out each atom's field on itself, taking an atom to be all the points that lie nearest to it.", "In its projected form, r²SCAN sees the spin density only along the direction that is being tested, so a tilt of the spins away from that direction has no exchange field.", "The finest k-mesh has 288 points, with a smearing of 0.05 eV. The directions are compared by their free energies at that smearing. The PAW data and the cutoff, of 561 eV, are the defaults of the DFT code.", "The remaining notes are on the crystal's structure and ground state.", "The crystal lies 29 meV per atom above another structure of this formula, a measured one (COD 4031468) in space group P6_3/mmc."]}, "run_times": {"this_property": ["r²SCAN single point (14 atoms, 36 k-points, spin-polarised): 28 s on 4 vCPUs (Intel Xeon).", "NumPy and SciPy, dipolar sum over the spin density: 16 s on 4 vCPUs (Intel Xeon).", "r²SCAN single point with force-theorem magnetic anisotropy, continued from the converged state, 2 runs (14 atoms, 36 k-points, spin-polarised): 49 s and 2.4 min (288-point k-mesh for the non-self-consistent bands) on 4 vCPUs (Intel Xeon).", "Together these used 16 vCPU-minutes."]}}